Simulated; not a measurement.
{"formula": "Mg5Pd4Zn4", "space_group": "I4/m", "property": "Bader charges", "method": {"name": "r²SCAN, with Bader's analysis of the density", "program": "our DFT code", "known_error": "In our tests on over 100 crystals, our DFT code's and VASP's mean charges of an element differed by 0.01 e in the median, and by about 0.3 e at most, in perchlorates, where our DFT code's match a calculation with all the electrons."}, "notes": ["Sites are numbered by element in the order of the structure's list, and are given only where an element's atoms differ by 0.05 e or more.", "A Bader charge is not an oxidation state: in a salt it's usually smaller, and in an alloy it also counts how the atoms share the space.", "Our own script averages the atoms' charges, and gives any maximum of the density on a bond between two like atoms of a non-metal or metalloid to those atoms.", "Electrons between the atoms, as in an electride, count as an atom's unless the density has a maximum there."], "values": {"mean_charges_e": {"Mg": 1.54, "Pd": -1.94, "Zn": 0.02}, "charges_of_unlike_sites_e": {"Mg1": 1.48, "Mg2": 1.55}, "mean_basin_volumes_Å3": {"Mg": 6.7, "Pd": 30.7, "Zn": 15.2}}, "structure": {"cell": {"a": 10.584, "c": 3.876}, "sites": [["Mg", "2a", 0, 0, 0], ["Mg", "8h", 0.2909, 0.3687, 0], ["Pd", "8h", 0.0573, 0.2388, 0], ["Zn", "8h", 0.1041, 0.5774, 0]], "relaxed_in": "r²SCAN", "starting_structure": "a calculated one from the Alexandria database"}, "ground_state": {"method": "r²SCAN", "program": "our DFT code", "energy_above_hull_meV_per_atom": 72, "magnetic_order": "none"}, "run_times": {"this_property": ["Our DFT code, r²SCAN single point with Bader charges (13 atoms, 648 k-points): 15 s on 16 vCPUs (AMD EPYC)."]}}